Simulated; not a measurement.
{"formula": "Sr10(PO4)6S", "space_group": "P-3", "property": "phonon spectrum", "method": {"name": "harmonic phonons by finite displacements in r²SCAN", "program": "The DFT code for the forces and phonopy 4.13 for the interpolation, with our own scripts for the force constants and sums", "known_error": "In our tests of r²SCAN on insulators without moments, the highest optical frequency at Γ, without any longitudinal shift, was typically 1.3% from the measured one (91 crystals) and the entropy at 298 K 1.2% (62), with nine in ten within about 6 and 4%, but one soft polar mode was 30% too low."}, "notes": ["The force constants are from frozen waves at 4 distinct wavevectors, on a superlattice that is at least 14 Å across.", "The LO–TO splitting is from Born charges and ε∞ found by perturbation theory with r²SCAN.", "The optical frequencies at Γ are without the shift of the longitudinal modes.", "The sums over the modes are given whether or not the crystal survives to each temperature, and leave out anharmonicity and thermal expansion.", "An instability between the calculated wavevectors could be missed, as could a weak one to a uniform strain.", "The Debye temperature is that of a Debye spectrum with the same mean frequency, and can lie far from the usual one, which rests on the sound waves.", "The dispersion's lines are in the reciprocal axes of the conventional cell, and run from Γ up to the wave that doubles the primitive cell. A point with * is interpolated, which is least sure for the lowest branches, and can make a real mode imaginary. At ζ = 0 the longitudinal modes have their shift for that direction. Only the lowest and the highest modes are listed, and … stands for the rest.", "The remaining notes are on the crystal's structure and ground state.", "The gap in r²SCAN is typically 20 to 30% too narrow, by our tests."], "structure": {"cell": {"a": 9.825, "c": 7.216}, "sites": [["Sr", "2d", "1/3", "2/3", 0.0192], ["Sr", "2d", "1/3", "2/3", 0.5212], ["Sr", "6g", 0.0133, 0.2584, 0.7583], ["P", "6g", 0.0299, 0.3993, 0.2527], ["O", "6g", 0.0661, 0.312, 0.4056], ["O", "6g", 0.0999, 0.3813, 0.0694], ["O", "6g", 0.1135, 0.5778, 0.2936], ["O", "6g", 0.1495, 0.6697, 0.7613], ["S", "1a", 0, 0, 0]], "relaxed_in": "r²SCAN", "starting_structure": "a measured one from the Crystallography Open Database"}, "values": {"has_imaginary_modes": false, "highest_frequency_cm-1": 1112, "optical_frequencies_at_gamma_cm-1": [39, 39, 52, 52, 88, 88, 92, 98, 99, 99, 103, 103, 104, 111, 112, 112, 113, 116, 116, 117, 125, 125, 130, 139, 139, 142, 142, 144, 144, 156, 167, 167, 168, 170, 170, 170, 170, 177, 180, 183, 183, 185, 185, 190, 194, 209, 210, 210, 212, 212, 214, 222, 223, 223, 227, 227, 230, 237, 237, 244, 249, 249, 250, 255, 255, 255, 415, 419, 419, 419, 419, 433, 434, 434, 441, 441, 446, 458, 548, 548, 548, 563, 563, 565, 565, 567, 573, 574, 574, 578, 581, 581, 590, 590, 591, 591, 938, 940, 940, 941, 941, 941, 1008, 1008, 1010, 1010, 1011, 1020, 1020, 1023, 1026, 1036, 1036, 1041, 1041, 1046, 1055, 1058, 1058, 1106], "highest_longitudinal_frequency_at_gamma_cm-1": 1112, "frequencies_at_zone_boundary_cm-1": {"M": [38, 40, 50, 53, 59, 62, 68, 74, 85, 85, 92, 94, 98, 99, 104, 106, 106, 112, 115, 115, 116, 116, 124, 126, 128, 132, 133, 138, 138, 144, 145, 147, 150, 152, 155, 160, 168, 169, 172, 174, 181, 183, 184, 186, 187, 189, 194, 201, 203, 207, 213, 216, 218, 219, 220, 222, 224, 225, 230, 233, 237, 247, 250, 251, 252, 252, 260, 267, 276, 416, 416, 419, 422, 430, 431, 433, 434, 439, 443, 448, 453, 548, 548, 548, 563, 564, 565, 565, 567, 575, 576, 578, 578, 579, 589, 590, 591, 593, 595, 939, 939, 940, 941, 942, 942, 1007, 1007, 1015, 1015, 1018, 1020, 1020, 1026, 1027, 1032, 1039, 1041, 1042, 1047, 1050, 1089, 1090, 1105], "L": [46, 59, 67, 70, 70, 79, 80, 84, 87, 91, 92, 99, 100, 102, 105, 109, 109, 112, 117, 118, 121, 121, 125, 131, 134, 136, 138, 140, 143, 144, 145, 146, 148, 150, 157, 164, 167, 167, 169, 169, 171, 172, 175, 184, 189, 192, 197, 199, 204, 212, 213, 217, 220, 222, 222, 222, 224, 228, 232, 233, 238, 243, 245, 247, 251, 253, 255, 258, 262, 418, 421, 424, 425, 431, 431, 433, 436, 437, 438, 447, 449, 552, 553, 553, 556, 560, 563, 567, 569, 574, 575, 577, 578, 584, 586, 588, 588, 591, 592, 939, 939, 941, 941, 942, 942, 1004, 1007, 1013, 1016, 1016, 1019, 1020, 1024, 1027, 1031, 1035, 1036, 1058, 1059, 1067, 1075, 1087, 1095], "A": [49, 49, 58, 58, 72, 72, 81, 81, 100, 102, 104, 104, 105, 105, 105, 112, 112, 116, 120, 120, 120, 122, 124, 124, 130, 131, 131, 138, 138, 145, 145, 152, 153, 156, 156, 158, 167, 167, 171, 171, 174, 174, 178, 178, 190, 190, 191, 193, 203, 208, 208, 210, 210, 223, 223, 226, 227, 231, 231, 235, 242, 242, 245, 245, 248, 257, 257, 257, 273, 418, 418, 422, 422, 433, 438, 438, 438, 438, 438, 438, 450, 552, 552, 554, 554, 567, 567, 567, 567, 573, 573, 578, 581, 584, 584, 586, 586, 589, 595, 939, 940, 940, 941, 941, 941, 1005, 1005, 1012, 1012, 1015, 1016, 1016, 1027, 1027, 1030, 1053, 1053, 1053, 1061, 1066, 1066, 1072, 1098]}, "dispersion_cm-1": {"(ζ, 0, 0)": {"ζ = 0": [0, 0, 0, 39, 39, 52, 63, 88, 88, 92, 98, 99, 99, 103, 104, 104, 111, 112, 112, 113, 116, "…", 1054, 1055, 1058, 1102, 1106], "ζ = 1/4*": [28, 30, 41, 44, 48, 58, 64, 80, 86, 88, 92, 94, 98, 99, 104, "…", 1047, 1054, 1073, 1100, 1105], "ζ = 1/2": [38, 40, 50, 53, 59, 62, 68, 74, 85, 85, 92, 94, 98, 99, 104, "…", 1047, 1050, 1089, 1090, 1105]}, "(ζ, ζ, 0)": {"ζ = 0": [0, 0, 0, 39, 39, 52, 63, 88, 88, 92, 98, 99, 99, 103, 104, 104, 111, 112, 112, 113, 116, "…", 1054, 1055, 1058, 1102, 1106], "ζ = 1/3*": [32, 44, 58, 58, 64, 64, 69, 71, 71, 83, 90, 90, 104, 106, 106, 107, 109, 109, 115, 115, 115, 122, "…", 1041, 1042, 1046, 1046, 1094, 1096, 1096], "ζ = 1/2": [38, 40, 50, 53, 59, 62, 68, 74, 85, 85, 92, 94, 98, 99, 104, "…", 1047, 1050, 1089, 1090, 1105]}, "(0, 0, ζ)": {"ζ = 0": [0, 0, 0, 39, 39, 52, 52, 88, 88, 92, 98, 99, 99, 103, 103, 105, 112, 112, 112, 113, 116, 116, 118, 125, 125, "…", 1046, 1055, 1058, 1058, 1077, 1112], "ζ = 1/4*": [34, 34, 48, 48, 58, 58, 68, 90, 90, 95, 101, 101, 101, 108, 108, 110, 113, 113, 113, 118, 118, 118, 123, 123, "…", 1050, 1056, 1063, 1063, 1075, 1106], "ζ = 1/2": [49, 49, 58, 58, 72, 72, 81, 81, 100, 102, 104, 104, 105, 105, 105, 112, 112, 117, 120, 120, 120, 122, 124, 124, 130, "…", 1053, 1053, 1061, 1066, 1066, 1072, 1098]}}, "density_of_states": {"bin_width_cm-1": 100, "percent_of_modes": [10, 29, 18, 0, 10, 15, 0, 0, 0, 5, 14, 0]}, "mean_frequency_cm-1": 413, "mean_frequency_by_element_cm-1": {"Sr": 135, "P": 640, "O": 481, "S": 208}, "debye_temperature_of_the_mean_frequency_K": 793, "widest_gap_cm-1": 343, "branch_groups": [{"branches": 69, "range_cm-1": [0, 290], "kinetic_energy_percent": {"O": 44, "Sr": 43}}, {"branches": 12, "range_cm-1": [415, 459], "kinetic_energy_percent": {"O": 98}}, {"branches": 18, "range_cm-1": [547, 595], "kinetic_energy_percent": {"O": 78, "P": 22}}, {"branches": 6, "range_cm-1": [938, 942], "kinetic_energy_percent": {"O": 99}}, {"branches": 18, "range_cm-1": [1001, 1112], "kinetic_energy_percent": {"O": 57, "P": 43}}], "zero_point_energy_meV_per_atom": 76.9, "vibrational_free_energy_meV_per_atom": {"50 K": 77, "100 K": 74, "200 K": 63, "298 K": 44, "600 K": -47, "1000 K": -220}, "vibrational_entropy_J_per_K_mol_atoms": {"50 K": 2.0, "100 K": 6.6, "200 K": 15.0, "298 K": 21.5, "600 K": 35.6, "1000 K": 47.4}, "isochoric_heat_capacity_J_per_K_mol_atoms": {"50 K": 4.1, "100 K": 9.4, "200 K": 14.8, "298 K": 17.8, "600 K": 22.2, "1000 K": 23.8}, "isochoric_specific_heat_at_298_K_J_per_g_K": 0.495, "mean_on_site_force_constant_N_per_m": {"Sr": 115, "P": 1011, "O": 316, "S": 88}, "rms_displacement_along_one_axis_at_298_K_Å": {"Sr": 0.093, "P": 0.078, "O": 0.116, "S": 0.098}, "rms_displacement_along_one_axis_at_0_K_Å": {"Sr": 0.042, "P": 0.042, "O": 0.063, "S": 0.054}, "rms_displacement_by_axis_at_298_K_Å": {"Sr": {"c": 0.082, "perpendicular to c": 0.098}, "P": {"c": 0.076, "perpendicular to c": 0.079}, "O": {"c": 0.11, "perpendicular to c": 0.119}, "S": {"c": 0.115, "perpendicular to c": 0.088}}}, "ground_state": {"method": "r²SCAN", "program": "dft", "energy_above_hull_meV_per_atom": 0, "magnetic_order": "none"}, "notes_on_the_results": {"notes": ["The zone's boundary is listed only where a wave doubles the cell. The softest mode there has 52% of its kinetic energy on Sr and 39% on O. O moves furthest."]}, "run_times": {"this_property": ["r²SCAN single point (41 atoms, 24 k-points): 29 s on 4 vCPUs (AMD EPYC).", "r²SCAN single point, 189 runs: from 17 s (41 atoms, 24 k-points) to 52 s (82 atoms, 12 k-points) on 16 vCPUs (AMD EPYC), summing to 1.9 h.", "r²SCAN DFPT permittivity and Born charges with their ground state (41 atoms, 18 k-points, further k-points of its own for the field's response): 36 s on 16 vCPUs (AMD EPYC).", "phonopy, phonon spectrum and thermal properties from given force constants (41 atoms): 21 s on 4 vCPUs (AMD EPYC).", "phonopy, phonon density of states from given force constants (41 atoms): 9 s on 4 vCPUs (AMD EPYC).", "phonopy, phonon dispersion from given force constants (41 atoms): 3 s on 4 vCPUs (AMD EPYC).", "Together these used 30 vCPU-hours."]}}